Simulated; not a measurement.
{"formula": "TlAgRuF6", "space_group": "C2", "property": "magnetic ground state among collinear orders", "method": {"name": "r²SCAN", "program": "dft", "known_error": "On insulators without a U in our tests, it told rightly whether a magnet has a net moment or is an antiferromagnet in 124 of 135, missed measured ordered moments by 0.4 μB on average, and gave an order to 9 of 22 that really have none. Its competing phases and elements may have used any of our builds. Put on one zero, their energies agreed within 0.13 meV per atom in nine of ten, but about one magnetic run in fifty ended in another state."}, "notes": ["The moments are spins alone, and a site's is that within a sphere whose radius is about 0.4 of its atom's shortest bond. That holds only a third to three quarters of a 4d or 5d ion's spin.", "A label such as F2 counts that element's sites, in the structure's order.", "The values with spin–orbit coupling rest on a further run, with no atom moved and the spins started along c. All the others leave it out.", "The magnetic orders were compared without spin–orbit coupling, which is strong on Ru, and can change which is lowest."], "caution": "Some of these results are doubtful; see the notes after them.", "values": {"magnetic_order": "antiferromagnetic", "kind_of_order_is_decided_in_this_method": true, "net_moment_μB_per_formula_unit": 0.0, "site_moments_μB": {"Ru": [1.18, -1.18], "F2": [0.06, -0.06], "F1": [0.07, -0.07], "F3": [0.03, -0.03]}, "with_spin_orbit": {"sizes_of_spin_moments_μB": {"Ru": 1.17}}, "without_it_on_the_same_k_points": {"sizes_of_spin_moments_μB": {"Ru": 1.18}}, "list_of_orders": [{"order": "the ground state's order (spins opposed in all of the Ru–Ru pairs at 5.22 Å and 2/3 at 6.06 Å)", "energy_meV_per_magnetic_atom": -1.3}, {"order": "spins opposed in half of the Ru–Ru pairs at 5.22 Å and 2/3 at 6.06 Å", "energy_meV_per_magnetic_atom": -1.2}, {"order": "spins opposed in all of the Ru–Ru pairs at 5.22 Å and 1/3 at 6.06 Å", "energy_meV_per_magnetic_atom": -1.1}, {"order": "spins opposed in none of the Ru–Ru pairs at 5.22 Å and 2/3 at 6.06 Å", "energy_meV_per_magnetic_atom": -1.1}, {"order": "parallel spins", "energy_meV_per_magnetic_atom": 0}]}, "structure": {"cell": {"a": 6.349, "b": 9.665, "c": 5.32, "beta": 92.32}, "sites": [["Tl", "2a", 0, 0, 0], ["Ag", "2b", 0, 0.7053, 0.5], ["Ru", "2b", 0, 0.3403, 0.5], ["F", "4c", 0.1394, 0.4862, 0.6859], ["F", "4c", 0.1496, 0.199, 0.6885], ["F", "4c", 0.2328, 0.3327, 0.272]], "relaxed_in": "r²SCAN", "starting_structure": "a calculated one from the Alexandria database"}, "ground_state": {"method": "r²SCAN", "program": "dft", "energy_above_hull_meV_per_atom": 29}, "notes_on_the_results": {"notes": ["By their coarse meshes of k-points, the list's energies can be several meV off.", "The crystal's relaxation began in space group P312 with 9 atoms in the primitive cell, and didn't keep that symmetry.", "Spins are opposed in all of the Ru–Ru pairs at 5.32 Å and in all at 5.78 Å.", "This is the lowest state found from seven collinear starts. The list's distances and energies, per Ru, are from rougher runs with fewer k-points, on the structure to which parallel spins first relaxed. With the two compared states relaxed and with the full k-points, this state lies 2.0 meV per Ru below parallel spins. The list leaves out further states, from −0.9 up.", "Parallel spins gain 14.2 meV per Ru by a distortion that changes the crystal's symmetry, to which an opposed order led, and the comparison allows for that.", "Without a U, the gap in r²SCAN of a compound with moments on an open d shell can be several times too narrow."]}}